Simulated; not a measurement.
{"series": "Guests put into the same voids of amorphous Mo₂C, in which only the guest changes", "guest": "Ag", "host": "amorphous Mo₂C", "what": "One extra Ag atom, put in turn into each cell's roomiest void and the roomiest that lies 4.5 Å or more from that, and the lowest way that was found out of the place in which it comes to rest. That can be the site of a host atom, which it has pushed away. These are single hops, often uphill or with neighbours moving too, and not a path across the film.", "method": "Plane-wave PAW DFT in our DFT code, in neutral cells at the host's own lattice, with a Gaussian smearing of 0.1 eV and no vibrational terms. r²SCAN relaxed the atoms to about 0.025 eV/Å, and ran climbing-image elastic bands to 0.06, at the one k-point (¼, ¼, ¼) and without the program's default test that a top has only one unstable direction. Its energies are single points with a search for lower electronic states, on a shifted 2×2×2 mesh, with a smooth cutoff centred on 510 eV, and are extrapolated to no smearing. PBEsol and RPBE have the same structures, scaled to the host's volume in that functional, with no relaxation or search of their own, so a very low barrier can come out negative. They start from r²SCAN's state, or for a foreign guest from V to Ni afresh, with a moment on it.", "search": "The learned potential PET-MAD-S 1.6 let the guest fall, up to six times, to any lower state that it found within 2 Å or behind a barrier under 0.3 eV. It then pulled it in up to 16 directions until it rested in a well 2 Å or more away, and relaxed up to six of those paths. r²SCAN ran up to four of the lowest. From r²SCAN's start, another learned potential then made bands to up to 32 points around the guest, and r²SCAN ran up to three of the lowest. Where r²SCAN met a lower start, both searches proposed again from there, for up to six rounds in all. r²SCAN's lowest band from the last start that moves the guest 1.8 Å or more is given, with any that ends in a well preferred. In 3 of the voids a like guest's result pointed to a much lower path or site, so its path, or its whole structure with this guest in its place, was tried too, with more rounds from any lower start. ", "definitions": "The solution energy is the cell's with the guest, less the host's and that of an atom of the guest's element. Where the host relaxed to a lower state once the guest was taken out, that state is the reference (host_settled_by_eV). The barrier is the path's top over its start, and the top over the element is the sum of those two. Any settling of the glass along the path counts in its top and end. An element's reference is its crystal, relaxed in each functional: face-centred cubic Ag. A rate is (kT/h) exp(−barrier/kT), with that prefactor assumed, for a guest that is already at the start. It ignores the hop back, and so is no rate of diffusion. Neighbours lie within 0.45 Å of the sum of the two covalent radii. Charges and volumes are Bader's, and are null where the program warned of unstable basins at or beside the guest, and for Be, whose charges proved erratic. Moments are Hirshfeld's, and in a host that is otherwise no magnet a small one on the cell alone may be an artefact. atoms_near lists those within 3.6 Å of the guest, by their x, y and z from it in Å. band is at the one k-point, and gives each image's distance of the guest from its start in Å, and its energy in eV. Of the other bands, an unfinished one was usually stopped as too high, so its top is no saddle, and one to no well ends under 0.05 eV below its top. band's_warnings are the program's own codes. estimated_change_at_a_relaxed_volume_eV comes from the pressures and the bulk modulus, and isn't included in any value.", "lab_check": "This missed its check. It rests on three loose measurements of Cu's activation energy, with a mark of 25% on average. The last probably includes the energy of solution, and our mean top over the element is 58% under it. We found no value that we could use for amorphous Ta–N, Ta–Si–N, Ti–Si–N, W–N or a carbide. In 32 scored cases in metallic glasses the same barrier was on average 53% off, and too low in all. So these single hops' barriers and rates shouldn't be taken for those of long-range diffusion. No solution energy was checked.", "known_errors": "Sites differ, so in nitrides and carbides a case's mean solution energy has a standard error of about 0.24 eV (34% of its typical size), and its mean barrier one of 0.23 eV (18%). In other hosts those are 0.16 eV (26%) and 0.18 eV (16%). A missed path leaves a barrier too high, and a missed site leaves a solution energy too high and usually its barrier too low. A settling of the glass that no run exposed counts as binding, and leaves a solution energy too low. The later rounds of the search lowered the first round's top by over 0.1 eV in 161 of 791 voids. In 5% of hops the motion across the top is chiefly the host's, so the barrier of the guest's own step may differ. In 15 cases, a search twice as hard from another seed moved 90 solution energies by a mean of 0.24 eV (31% of their mean size): 22 down and 14 up by over 0.1 eV, and at worst by 2.0. It moved 88 barriers by a mean of 0.29 eV (22% of their mean size): 22 down and 24 up by over 0.1 eV, and at worst by 2.5. It moved those 15 cases' mean barriers by a mean of 0.16 eV (12% of their mean size). Going from the one k-point to the mesh moved 1309 barriers of voids and vacancies by a mean of 0.05 eV (5% of their mean size), and a 3×3×3 mesh then moved 16 voids' barriers by a mean of 0.02 eV (1% of their mean size). VASP's r²SCAN, on the same structures, differed from 23 barriers by a mean of 0.005 eV (0.5% of their mean size). The test of a top's order left 13 voids' barriers unchanged, 12 of them in metallic glasses. Three more, in trial cells of nitrides, gave no comparison, as the repeat found a lower start. No larger cell was tried.", "the_host": {"cells": "3 periodic cells with no surface, chosen from four or five for a low energy and no strong Bragg peak, though so small a cell can be partly ordered or demixed. Learned potentials quenched them from the melt (NEP89, under 1 GPa, at about 40 and 200 K/ps). The learned PET-MAD-S 1.6 annealed each briefly and kept whichever of 470 or more local disturbances, swaps of unlike atoms among them, lowered it, and r²SCAN relaxed it to about zero stress. Such a glass can still settle further, and a deposited film can be more porous, less pure or crystalline.", "atoms_in_a_cell": {"C": 36, "Mo": 72}, "in_r²SCAN_without_spin": {"density_g_cm3": 9.02, "one_cell's_rough_bulk_modulus_GPa": 280, "states_at_the_Fermi_level_per_eV_and_atom": 0.53, "mean_Bader_charges_e": {"C": -1.48, "Mo": 0.74}}}, "over_the_voids": {"solution_energy_eV": {"count": 6, "mean": {"r²SCAN": 2.28, "PBEsol": 2.07, "RPBE": 2.29}, "r²SCAN's_range": [1.48], "r²SCAN's_standard_error": 0.29, "methods'_agreement_beyond_0.05_eV": {"on_each_member's_sign": {"agree": 6, "disagree": 0}, "on_each_pair's_order": {"agree": 13, "disagree": 1, "too_close_to_tell": 1}}}, "barrier_eV": {"count": 6, "mean": {"r²SCAN": 1.82, "PBEsol": 1.94, "RPBE": 1.75}, "r²SCAN's_range": [2.9], "r²SCAN's_standard_error": 0.33, "methods'_agreement_beyond_0.05_eV": {"on_each_member's_sign": {"agree": 6, "disagree": 0}, "on_each_pair's_order": {"agree": 13, "disagree": 1, "too_close_to_tell": 1}}}, "top_over_the_element_eV": {"count": 6, "mean": {"r²SCAN": 4.1, "PBEsol": 4.01, "RPBE": 4.05}, "r²SCAN's_range": [2.46, 5.0], "r²SCAN's_standard_error": 0.37, "methods'_agreement_beyond_0.05_eV": {"on_each_member's_sign": {"agree": 6, "disagree": 0}, "on_each_pair's_order": {"agree": 15, "disagree": 0}}}}, "voids": [{"cell": 1, "solution_energy_eV": {"r²SCAN": 1.48, "PBEsol": 1.41, "RPBE": 1.65}, "barrier_eV": {"r²SCAN": 2.9, "PBEsol": 3.13, "RPBE": 2.72}, "top_over_the_element_eV": {"r²SCAN": 4.38, "PBEsol": 4.54, "RPBE": 4.37}, "end_over_start_eV": {"r²SCAN": 2.77, "PBEsol": 2.87, "RPBE": 2.63}, "log10_of_the_hop's_rate_per_s": {"100 °C": {"r²SCAN": -26.2, "PBEsol": -29.4, "RPBE": -23.8, "spread": 5.6}, "400 °C": {"r²SCAN": -8.5, "PBEsol": -10.3, "RPBE": -7.2, "spread": 3.1}}, "in_r²SCAN": {"start's_distance_from_the_void_Å": 1.1, "at_the_start": {"neighbours": {"C": {"count": 1, "shortest_Å": 2.27, "mean_Å": 2.27}, "Mo": {"count": 10, "shortest_Å": 2.63, "mean_Å": 2.95}}, "charge_e": -0.47, "volume_Å³": 18.0, "moment_μB": 0.0}, "host_atoms_displaced_over_1_Å_at_the_start": {"C": 3, "Mo": 2}, "rise_in_the_cell's_pressure_on_insertion_GPa": 2.75, "estimated_change_at_a_relaxed_volume_eV": {"solution_energy": -0.11, "barrier": -0.36}, "at_the_top": {"neighbours": {"C": {"count": 1, "shortest_Å": 2.49, "mean_Å": 2.49}, "Mo": {"count": 8, "shortest_Å": 2.52, "mean_Å": 2.84}}, "charge_e": -0.54, "volume_Å³": 19.0, "moment_μB": 0.0}, "moving_most_across_the_top": "the guest", "at_the_end": {"neighbours": {"C": {"count": 1, "shortest_Å": 2.36, "mean_Å": 2.36}, "Mo": {"count": 10, "shortest_Å": 2.57, "mean_Å": 2.9}}, "charge_e": -0.57, "volume_Å³": 18.0, "moment_μB": 0.0}, "jump_Å": 2.22, "neighbours_left_behind": 6, "other_atoms_that_moved_over_1_Å": ["Mo 1.7", "C 1.3"], "band": [[0.0, 0.0], [0.1, 0.11], [0.1, 0.12], [0.1, 0.2], [0.1, 0.25], [0.2, 0.6], [0.3, 1.08], [0.6, 1.83], [1.1, 2.57], [1.8, 2.98], [2.2, 2.83]], "other_bands'_tops_eV": ["4.21", "4.60 (unfinished)", "4.62 (unfinished)", "4.66 (unfinished)"], "moved_with_spin": false, "rise_in_the_cell's_pressure_from_start_to_top_GPa": 2.87}}, {"cell": 1, "solution_energy_eV": {"r²SCAN": 2.13, "PBEsol": 2.12, "RPBE": 2.2}, "barrier_eV": {"r²SCAN": 2.03, "PBEsol": 2.06, "RPBE": 1.93}, "top_over_the_element_eV": {"r²SCAN": 4.16, "PBEsol": 4.18, "RPBE": 4.13}, "end_over_start_eV": {"r²SCAN": 1.81, "PBEsol": 1.82, "RPBE": 1.77}, "log10_of_the_hop's_rate_per_s": {"100 °C": {"r²SCAN": -14.5, "PBEsol": -15.0, "RPBE": -13.2, "spread": 1.8}, "400 °C": {"r²SCAN": -2.0, "PBEsol": -2.3, "RPBE": -1.3, "spread": 1.0}}, "in_r²SCAN": {"start's_distance_from_the_void_Å": 0.6, "at_the_start": {"neighbours": {"C": {"count": 1, "shortest_Å": 2.22, "mean_Å": 2.22}, "Mo": {"count": 10, "shortest_Å": 2.59, "mean_Å": 2.8}}, "charge_e": -0.35, "volume_Å³": 15.0, "moment_μB": 0.0}, "host_atoms_displaced_over_1_Å_at_the_start": {}, "rise_in_the_cell's_pressure_on_insertion_GPa": 3.9, "estimated_change_at_a_relaxed_volume_eV": {"solution_energy": -0.23, "barrier": -0.08}, "at_the_top": {"neighbours": {"C": {"count": 1, "shortest_Å": 2.48, "mean_Å": 2.48}, "Mo": {"count": 8, "shortest_Å": 2.41, "mean_Å": 2.8}}, "charge_e": -0.47, "volume_Å³": 16.9, "moment_μB": 0.0, "atoms_near": "Mo 1.92 1.36 -0.54; C -0.58 -1.78 -1.63; Mo -2.03 -1.21 0.81; Mo -1.45 0.11 -2.15; Mo 1.17 -1.26 2.04; Mo 0.19 1.25 2.52; C -0.94 -0.62 2.68; Mo 1.42 -1.55 -2.17; Mo 0.10 -3.16 -0.11; Mo -0.45 2.81 -1.57; C -0.88 3.13 0.37; C 2.93 -0.21 -1.63; C 1.27 2.14 -2.43; Mo 3.18 -1.45 0.02; Mo -2.77 2.15 0.10; C -3.45 0.16 0.83"}, "moving_most_across_the_top": "the guest", "at_the_end": {"neighbours": {"C": {"count": 1, "shortest_Å": 2.31, "mean_Å": 2.31}, "Mo": {"count": 8, "shortest_Å": 2.44, "mean_Å": 2.68}}, "charge_e": -0.58, "volume_Å³": 16.1, "moment_μB": 0.0}, "jump_Å": 2.03, "neighbours_left_behind": 6, "other_atoms_that_moved_over_1_Å": ["C 2.0", "Mo 1.1"], "band": [[0.0, 0.0], [0.1, 0.07], [0.1, 0.16], [0.1, 0.5], [0.1, 0.35], [0.3, 0.57], [0.8, 1.38], [1.4, 2.03], [1.9, 1.86], [2.0, 1.79]], "other_bands'_tops_eV": ["2.65", "2.48 (to no well)", "2.94 (unfinished)", "3.29 (unfinished)", "3.98 (unfinished)"], "proposed_paths_that_gave_no_band": 2, "moved_with_spin": false, "rise_in_the_cell's_pressure_from_start_to_top_GPa": 0.62}}, {"cell": 2, "took_the_site_of_a_host_atom": "C", "solution_energy_eV": {"r²SCAN": 1.48, "PBEsol": 1.29, "RPBE": 1.5}, "barrier_eV": {"r²SCAN": 0.98, "PBEsol": 0.96, "RPBE": 0.95}, "top_over_the_element_eV": {"r²SCAN": 2.46, "PBEsol": 2.24, "RPBE": 2.45}, "end_over_start_eV": {"r²SCAN": 0.86, "PBEsol": 0.83, "RPBE": 0.79}, "log10_of_the_hop's_rate_per_s": {"100 °C": {"r²SCAN": -0.3, "PBEsol": 0.0, "RPBE": 0.1, "spread": 0.4}, "400 °C": {"r²SCAN": 5.8, "PBEsol": 6.0, "RPBE": 6.0, "spread": 0.2}}, "host_settled_by_eV": {"r²SCAN": 0.11}, "in_r²SCAN": {"start's_distance_from_the_void_Å": 1.6, "at_the_start": {"neighbours": {"C": {"count": 1, "shortest_Å": 2.39, "mean_Å": 2.39}, "Mo": {"count": 9, "shortest_Å": 2.55, "mean_Å": 2.78}}, "charge_e": -0.62, "volume_Å³": 16.9, "moment_μB": 0.0, "atoms_near": "C 0.83 -0.53 2.18; Mo -1.83 1.65 -0.63; Mo 0.83 -2.14 -1.15; Mo 2.54 -0.21 0.53; Mo -1.21 0.51 2.29; Mo 1.00 1.94 -1.60; Mo -1.41 -1.03 -2.15; Mo -0.37 -2.18 1.73; Mo -2.96 -0.70 0.26; Mo -0.09 3.01 1.48; C -2.30 -1.33 2.10; C -2.84 1.50 1.25; Mo 1.60 1.27 2.86; C 2.43 0.37 -2.52"}, "host_atoms_displaced_over_1_Å_at_the_start": {"C": 5}, "rise_in_the_cell's_pressure_on_insertion_GPa": 3.36, "estimated_change_at_a_relaxed_volume_eV": {"solution_energy": -0.13, "barrier": 0.01}, "at_the_top": {"neighbours": {"C": {"count": 1, "shortest_Å": 2.61, "mean_Å": 2.61}, "Mo": {"count": 8, "shortest_Å": 2.54, "mean_Å": 2.72}}, "charge_e": -0.59, "volume_Å³": 16.8, "moment_μB": 0.0}, "moving_most_across_the_top": "the guest", "at_the_end": {"neighbours": {"Mo": {"count": 9, "shortest_Å": 2.57, "mean_Å": 2.76}}, "charge_e": -0.6, "volume_Å³": 16.5, "moment_μB": 0.0}, "jump_Å": 1.94, "neighbours_left_behind": 5, "other_atoms_that_moved_over_1_Å": ["C 1.0", "Mo 1.0"], "band": [[0.0, 0.0], [0.0, 0.25], [0.3, 0.46], [1.0, 0.86], [1.6], [1.8, 1.07], [1.9, 1.01]], "other_bands'_tops_eV": ["1.13", "1.13", "1.32", "1.32", "2.41 (unfinished)"], "moved_with_spin": false, "rise_in_the_cell's_pressure_from_start_to_top_GPa": -0.07}}, {"cell": 2, "took_the_site_of_a_host_atom": "C", "solution_energy_eV": {"r²SCAN": 3.03, "PBEsol": 2.76, "RPBE": 2.93}, "barrier_eV": {"r²SCAN": 1.97, "PBEsol": 2.2, "RPBE": 1.97}, "top_over_the_element_eV": {"r²SCAN": 5.0, "PBEsol": 4.96, "RPBE": 4.9}, "end_over_start_eV": {"r²SCAN": 0.96, "PBEsol": 0.92, "RPBE": 0.99}, "log10_of_the_hop's_rate_per_s": {"100 °C": {"r²SCAN": -13.7, "PBEsol": -16.8, "RPBE": -13.7, "spread": 3.1}, "400 °C": {"r²SCAN": -1.6, "PBEsol": -3.3, "RPBE": -1.6, "spread": 1.7}}, "in_r²SCAN": {"start's_distance_from_the_void_Å": 1.0, "at_the_start": {"neighbours": {"C": {"count": 1, "shortest_Å": 2.39, "mean_Å": 2.39}, "Mo": {"count": 9, "shortest_Å": 2.55, "mean_Å": 2.7}}, "charge_e": -0.69, "volume_Å³": 15.9, "moment_μB": 0.0, "atoms_near": "C 0.77 -1.76 -1.43; Mo 1.68 -1.64 1.00; Mo -1.99 -1.45 -0.69; Mo 1.09 2.32 0.34; Mo -1.92 1.64 0.61; Mo -0.20 -0.43 -2.66; Mo 0.34 0.53 2.63; Mo 2.38 -0.10 -1.36; Mo -0.55 2.15 -1.85; Mo -1.64 -1.25 2.12; C 1.10 1.23 -2.72; C -0.87 3.32 0.04; C -1.80 -2.82 0.89; C 2.15 -0.62 2.75; C 3.43 -0.85 0.40"}, "host_atoms_displaced_over_1_Å_at_the_start": {"C": 1}, "rise_in_the_cell's_pressure_on_insertion_GPa": 4.08, "estimated_change_at_a_relaxed_volume_eV": {"solution_energy": -0.24, "barrier": -0.14}, "at_the_top": {"neighbours": {"C": {"count": 1, "shortest_Å": 2.58, "mean_Å": 2.58}, "Mo": {"count": 10, "shortest_Å": 2.49, "mean_Å": 2.82}}, "charge_e": -0.53, "volume_Å³": 16.5, "moment_μB": 0.0}, "moving_most_across_the_top": "the guest", "at_the_end": {"neighbours": {"C": {"count": 2, "shortest_Å": 2.29, "mean_Å": 2.31}, "Mo": {"count": 10, "shortest_Å": 2.57, "mean_Å": 2.87}}, "charge_e": -0.29, "volume_Å³": 15.4, "moment_μB": 0.0}, "jump_Å": 2.06, "neighbours_left_behind": 4, "other_atoms_that_moved_over_1_Å": ["Mo 1.7", "C 1.5"], "band": [[0.0, 0.0], [0.1, 0.55], [0.2, 0.55], [0.2, 0.59], [0.2, 1.09], [0.3, 1.57], [0.7, 1.96], [1.5, 1.87], [2.0, 1.63], [2.0, 1.58], [2.1, 0.9]], "other_bands'_tops_eV": ["2.01", "2.64 (unfinished)", "2.64 (unfinished)", "2.95 (unfinished)", "2.96 (unfinished)", "2.99 (unfinished)"], "moved_with_spin": false, "rise_in_the_cell's_pressure_from_start_to_top_GPa": 1.01}}, {"cell": 3, "barrier_eV": {"PBEsol": 0.95}, "end_over_start_eV": {"PBEsol": 0.79, "RPBE": 0.6}, "log10_of_the_hop's_rate_per_s": {"100 °C": {"r²SCAN": 2.9, "PBEsol": 0.1, "RPBE": 2.8, "spread": 2.8}, "400 °C": {"r²SCAN": 7.6, "PBEsol": 6.1, "RPBE": 7.6, "spread": 1.5}}, "in_r²SCAN": {"start's_distance_from_the_void_Å": 0.9, "at_the_start": {"neighbours": {"C": {"count": 3, "shortest_Å": 2.17, "mean_Å": 2.4}, "Mo": {"count": 9, "shortest_Å": 2.51, "mean_Å": 2.89}}, "charge_e": -0.1, "volume_Å³": 15.1, "moment_μB": 0.0, "atoms_near": "C -1.34 -0.71 1.55; C -0.33 1.20 -2.13; Mo 1.65 1.51 -1.14; C 1.52 -1.57 -1.33; Mo -1.61 1.41 1.51; Mo -0.60 -0.83 -2.46; Mo 2.06 -1.61 0.68; Mo 0.37 -0.23 2.73; C -1.41 -2.32 -0.89; Mo -2.81 -1.10 -0.04; C 3.04 0.43 0.15; Mo -2.53 1.20 -1.44; Mo -0.91 -2.73 1.39; Mo 0.92 2.82 1.60; Mo 0.40 -3.31 -1.16"}, "host_atoms_displaced_over_1_Å_at_the_start": {"C": 2}, "rise_in_the_cell's_pressure_on_insertion_GPa": 1.9, "estimated_change_at_a_relaxed_volume_eV": {"solution_energy": -0.05, "barrier": -0.07}, "at_the_top": {"neighbours": {"C": {"count": 2, "shortest_Å": 2.41, "mean_Å": 2.44}, "Mo": {"count": 6, "shortest_Å": 2.46, "mean_Å": 2.67}}, "charge_e": -0.23, "volume_Å³": 16.5, "moment_μB": 0.0}, "moving_most_across_the_top": "the guest", "at_the_end": {"neighbours": {"C": {"count": 2, "shortest_Å": 2.43, "mean_Å": 2.52}, "Mo": {"count": 8, "shortest_Å": 2.53, "mean_Å": 2.78}}, "charge_e": -0.31, "volume_Å³": 16.7, "moment_μB": 0.0}, "jump_Å": 1.9, "neighbours_left_behind": 7, "other_atoms_that_moved_over_1_Å": [], "band": [[0.0, 0.0], [0.0, 0.07], [0.2, 0.22], [0.7, 0.59], [1.1, 0.74], [1.5, 0.67], [1.8, 0.54], [1.9, 0.5]], "other_bands'_tops_eV": ["0.74", "0.74", "0.74", "1.89 (unfinished)"], "moved_with_spin": false, "rise_in_the_cell's_pressure_from_start_to_top_GPa": 1.03}}, {"cell": 3, "took_the_site_of_a_host_atom": "Mo", "doubts": ["Some of these results are doubtful; see the notes after them."], "barrier_eV": {"r²SCAN": 2.31, "PBEsol": 2.35, "RPBE": 2.21}, "end_over_start_eV": {"r²SCAN": 1.65, "PBEsol": 1.73, "RPBE": 1.56}, "log10_of_the_hop's_rate_per_s": {"100 °C": {"r²SCAN": -18.3, "PBEsol": -18.9, "RPBE": -16.9, "spread": 2.0}, "400 °C": {"r²SCAN": -4.2, "PBEsol": -4.5, "RPBE": -3.4, "spread": 1.1}}, "in_r²SCAN": {"start's_distance_from_the_void_Å": 2.3, "at_the_start": {"neighbours": {"Mo": {"count": 11, "shortest_Å": 2.71, "mean_Å": 2.88}}, "charge_e": -0.67, "volume_Å³": 17.7, "moment_μB": 0.0, "atoms_near": "Mo -1.30 2.36 0.30; Mo -1.37 -2.16 -0.92; Mo 1.44 -2.30 0.30; Mo -0.58 -1.72 2.15; Mo 0.54 1.52 -2.32; Mo 1.67 2.26 0.34; Mo -0.17 1.22 2.56; Mo 2.53 -0.44 -1.47; Mo -2.40 0.71 -1.61; Mo 2.58 0.04 1.56; Mo -2.75 -0.22 1.76; C 1.02 -0.52 -3.12; C 2.48 1.74 -1.47; C -1.12 2.62 -1.82; C 0.94 -0.47 3.29; C 0.33 -3.44 -1.00"}, "host_atoms_displaced_over_1_Å_at_the_start": {"C": 2, "Mo": 5}, "rise_in_the_cell's_pressure_on_insertion_GPa": 3.85, "estimated_change_at_a_relaxed_volume_eV": {"solution_energy": -0.21, "barrier": -0.08}, "at_the_top": {"neighbours": {"Mo": {"count": 10, "shortest_Å": 2.66, "mean_Å": 2.92}}, "charge_e": -0.59, "volume_Å³": 18.9, "moment_μB": 0.0}, "moving_most_across_the_top": "C, 4.9 Å from the guest", "at_the_end": {"neighbours": {"C": {"count": 1, "shortest_Å": 2.26, "mean_Å": 2.26}, "Mo": {"count": 9, "shortest_Å": 2.62, "mean_Å": 2.94}}, "charge_e": -0.44, "volume_Å³": 18.7, "moment_μB": 0.0}, "jump_Å": 1.89, "neighbours_left_behind": 5, "other_atoms_that_moved_over_1_Å": ["C 2.4", "Mo 1.8", "Mo 1.2", "Mo 1.1", "Mo 1.0"], "band": [[0.0, 0.0], [0.1, 0.03], [0.3, 0.7], [0.4, 1.28], [0.6], [0.6, 2.2], [0.6, 2.0], [0.6, 2.02], [0.6, 0.62], [0.6, 1.25], [1.9, 1.95]], "band's_warnings": ["neb_end_point"], "other_bands'_tops_eV": ["3.87 (unfinished)"], "moved_with_spin": false, "rise_in_the_cell's_pressure_from_start_to_top_GPa": 0.62}, "notes_on_the_results": {"doubts": ["The motion across the top is chiefly that of other atoms, so the barrier of the hopping atom's own step may differ."]}}], "run_times": ["a search for paths on the learned potential PET-MAD-S 1.6 (109 atoms): 2,750 s on 16 vCPUs (Intel Xeon).", "r²SCAN relaxations and elastic bands in our DFT code, for a guest in a void, 26 runs (109 atoms): 26 to 119 s each on one H100.", "searches for saddles and their ends with a learned potential, and not DFT, 12 runs (109 atoms): 35 to 195 s each on one shared H100.", "searches for lower electronic states, and single points in r²SCAN, PBEsol and RPBE, in our DFT code, 9 runs (108 to 109 atoms): 29 to 84 s each on one H100.", "a search for paths on the learned potential PET-MAD-S 1.6, 5 runs (109 atoms): 1,277 to 2,803 s each on 4 vCPUs (AMD EPYC, Intel Xeon).", "r²SCAN relaxation of an element's crystal in our DFT code (1 atoms): 8 s on 8 vCPUs (AMD EPYC).", "PBEsol relaxation of an element's crystal in our DFT code (1 atoms): 6 s on 8 vCPUs (AMD EPYC).", "RPBE relaxation of an element's crystal in our DFT code (1 atoms): 7 s on 8 vCPUs (AMD EPYC).", "searches for lower electronic states, and single points in r²SCAN, PBEsol and RPBE, in our DFT code (108 atoms): 27 s on one H200."]}